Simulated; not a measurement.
{"formula": "CePO4", "space_group": "P2_1/c", "property": "a calculation that gave no result", "of": "relaxed structure and ground state", "method": {"name": "vdW-DF2", "program": "VASP 6.6.1", "in_general": "The crystal is relaxed with density functional theory in VASP, a plane-wave PAW code, using vdW-DF2, a nonlocal van der Waals functional, with spin. DFT starts from a learned potential's guess (PET-MAD or PET-OMat) where that lies near the starting structure, and from the starting structure too where the guess goes far. A few collinear magnetic orders are tried wherever a moment survives, and the relaxation keeps the starting symmetry unless such an order lowers it. All this is at 0 K, for perfectly ordered crystals, without zero-point energy, spin–orbit coupling or a Hubbard U. VASP gives the energies, forces and stresses, and our own optimiser moves the atoms and the cell, with the stress corrected for the finite cutoff."}, "notes": ["Its times may leave out other runs that it had begun."], "structure": {"relaxed_in": null, "starting_structure": "a measured one from the Crystallography Open Database", "before_relaxation": {"space_group": "P2_1/c", "cell": {"a": 6.465, "b": 7.016, "c": 8.215, "beta": 126.52}, "sites": [["Ce", "4e", 0.1817, 0.1591, 0.2818], ["P", "4e", 0.3077, 0.6635, 0.1953], ["O", "4e", 0.1171, 0.668, 0.6189], ["O", "4e", 0.195, 0.5055, 0.2492], ["O", "4e", 0.3297, 0.6054, 0.0255], ["O", "4e", 0.416, 0.2164, 0.1268]]}}, "notes_on_the_results": {"notes": ["The electrons settled in another state when the bands were calculated."]}, "run_times": {"this_calculation": ["The learned potential PET-MAD, first guess at the structure, which DFT may not use (24 atoms): 14 s on 4 vCPUs (AMD EPYC).", "VASP, vdW-DF2 single point, 16 runs: from 2.1 min (24 atoms, 36 k-points, light settings) to 1.9 h (24 atoms, 144 k-points, spin-polarised) on 32 vCPUs, summing to 7.7 h.", "The learned potential PET-OMat, finite-difference Hessian to precondition DFT's relaxation, 4 runs (24 atoms): 9 to 15 s each on 4 vCPUs, summing to 51 s.", "VASP, vdW-DF2 relaxation, 5 runs (24 atoms, spin-polarised): from 16 min (36 k-points, 4 steps) to 89 min (72 k-points, 4 steps) on 32 vCPUs (AMD EPYC), summing to 4.8 h.", "VASP, vdW-DF2 single point with band energies, 3 runs (24 atoms, 72 k-points, bands at 214 k-points, spin-polarised): 19 to 24 min each on 32 vCPUs, summing to 64 min.", "Together these used 432 vCPU-hours."]}}